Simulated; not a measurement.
{"formula": "NiPt", "space_group": "Pmmm", "property": "magnetic ground state among collinear orders", "method": {"name": "r²SCAN", "program": "dft", "known_error": "On metals of V to Ni other than oxides and halides in our tests, it told rightly whether a magnet has a net moment or is an antiferromagnet in 82 of 96, made strong magnets' net moments 14% too large on average, and gave moments to 13 of 22 that have no magnetic order. Its competing phases and elements may have used any of our builds. Put on one zero, their energies agreed within 0.13 meV per atom in nine of ten, but about one magnetic run in fifty ended in another state."}, "notes": ["The moments are spins alone, and a site's is that within a sphere whose radius is about 0.4 of its atom's shortest bond.", "A label such as Ni1 counts that element's sites, in the structure's order.", "The values with spin–orbit coupling rest on a further run, with no atom moved and the spins started along c. All the others leave it out.", "Plain r²SCAN's moments in the antiferromagnetic metals that we tested were about right where the measured ones are large, but 1 to 2 μB too high where those are about 2 μB or less. Plain r²SCAN also gives moments, small or large, to many metals that have no magnetic order."], "caution": "Some of these results are doubtful; see the notes after them.", "values": {"magnetic_order": "antiferromagnetic", "kind_of_order_is_decided_in_this_method": false, "net_moment_μB_per_formula_unit": 0.0, "site_moments_μB": {"Ni1": [0.93, -0.93], "Ni2": [0.93, -0.93], "Ni3": [0.9, -0.9], "Pt1": [0.38, -0.38], "Pt3": [0.13, -0.13], "Pt4": [0.3, -0.3]}, "with_spin_orbit": {"sizes_of_spin_moments_μB": {"Ni": 0.9, "Pt": {"from": 0.0, "to": 0.36}}}, "without_it_on_the_same_k_points": {"sizes_of_spin_moments_μB": {"Ni": 0.92, "Pt": {"from": 0.0, "to": 0.36}}}, "list_of_orders": [{"order": "the ground state's order (spins opposed in none of the Ni1–Ni2 pairs at 2.41 Å, none of the Ni2–Ni3 pairs at 2.52 Å, none of the Ni1–Ni1 pairs at 2.66 Å and all of the Ni2–Ni2 pairs at 9.14 Å)", "energy_meV_per_magnetic_atom": -2.4}, {"order": "parallel spins", "energy_meV_per_magnetic_atom": 0}, {"order": "spins opposed in none of the Ni1–Ni2 pairs at 2.41 Å, none of the Ni2–Ni3 pairs at 2.52 Å, all of the Ni1–Ni1 pairs at 2.66 Å and all of the Ni2–Ni2 pairs at 9.14 Å (no moment on Pt)", "energy_meV_per_magnetic_atom": 16.2}, {"order": "spins opposed in all of the Ni1–Ni2 pairs at 2.41 Å, half of the Ni2–Ni3 pairs at 2.52 Å, none of the Ni1–Ni1 pairs at 2.66 Å and all of the Ni2–Ni2 pairs at 9.14 Å (0.7 μB on Ni and no moment on Pt)", "energy_meV_per_magnetic_atom": 93}]}, "measured": ["Measured on Ni0.5Pt0.5 (alloy, Fm-3m): saturation moment per atom 0.22 μB (average moment per atom).", "Measured on NiPt (disordered, Fm-3m): saturation moment per atom 0.25 μB (disordered, vibrating sample magnetometer)."], "structure": {"cell": {"a": 2.68, "b": 3.547, "c": 16.626}, "sites": [["Ni", "2q", 0, 0, 0.0801], ["Ni", "2q", 0, 0, 0.2251], ["Ni", "2t", 0.5, 0.5, 0.1533], ["Pt", "1f", 0.5, 0.5, 0], ["Pt", "1h", 0.5, 0.5, 0.5], ["Pt", "2q", 0, 0, 0.4026], ["Pt", "2t", 0.5, 0.5, 0.3049]], "relaxed_in": "r²SCAN", "starting_structure": "a calculated one from the Alexandria database"}, "ground_state": {"method": "r²SCAN", "program": "dft", "energy_above_hull_meV_per_atom": 101}, "notes_on_the_results": {"notes": ["By their coarse meshes of k-points, the list's energies can be several meV off.", "The crystal lies 101 meV per atom above another structure of this formula, one from the Materials Project in space group P4/mmm.", "The magnetic order is undecided, since the lowest states are too close to rank with confidence. One of them has a net moment of 1.1 μB per formula unit, and the values are for another. Spins are parallel out to 9.12 Å, and opposed in all of the Ni2–Ni2 pairs at 9.14 Å and in none of the Ni2–Ni3 pairs at 9.17 Å.", "This is the lowest state found from 36 collinear starts. The list's distances and energies, per Ni, are from rougher runs with fewer k-points, on the structure relaxed from parallel spins. With the full k-points, and relaxed only where that promised a gain, this state lies 1.0 meV per Ni below parallel spins. Relaxing this order promised next to no gain, so its structure is the one to which the parallel start relaxed. The list leaves out further states, from +72 up."]}}